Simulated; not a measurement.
{"formula": "LiMnV(PO4)3", "space_group": "P-1", "property": "relaxed structure and formation energy", "method": {"name": "r²SCAN+U (U = 1.7 eV on Mn and 1 eV on V)", "program": "dft", "known_error": "On oxides and halides with a U in our tests, it missed measured formation enthalpies by 0.03 eV per atom and volumes by 1% on average. Its competing phases and elements may have used any of our builds. Put on one zero, their energies agreed within 0.13 meV per atom in nine of ten, but about one magnetic run in fifty ended in another state."}, "notes": ["A learned potential took the relaxation's first steps, and DFT finished it. No distortion of lower symmetry was looked for, except any that an order of spins or orbitals brings, so the crystal may be unstable against one.", "The hull is built from a list of measured and predicted phases of these elements, in the same method. Most of those were relaxed by a learned potential and then loosely by DFT, which in a few left the potential's cell as it was.", "The energies of the metals with a U, and of O₂, F₂ and Cl₂, each have a shift that is fitted to measured formation enthalpies.", "A label such as P1 counts that element's sites, in the structure's order.", "The formation energy is relative to bcc Li, Mn's fitted energy, V's fitted energy, black P (measured enthalpies usually start from red P or else from white P, which lies higher) and O₂'s fitted energy.", "Its gap is called direct or indirect in the zone of the magnetic cell, which is twice as large as the crystal's primitive cell and folds its bands.", "In our tests on oxides, the gap in r²SCAN with a U missed measured ones by 0.5 eV on average, and was about as often too wide as too narrow.", "r²SCAN+U can choose the wrong magnetic order, or give one to a crystal that really has none."], "caution": "Some of these results are doubtful; see the notes after them.", "structure": {"cell": {"a": 8.328, "b": 8.445, "c": 8.493, "alpha": 89.49, "beta": 61.62, "gamma": 60.7}, "sites": [["Li", "2i", 0.0405, 0.1679, 0.4345], ["Mn", "2i", 0.2767, 0.8539, 0.0731], ["V", "2i", 0.2815, 0.3568, 0.5775], ["P", "2i", 0.2021, 0.5477, 0.258], ["P", "2i", 0.2236, 0.7363, 0.754], ["P", "2i", 0.4857, 0.9837, 0.2545], ["O", "2i", 0.0008, 0.5654, 0.2655], ["O", "2i", 0.0459, 0.8717, 0.7241], ["O", "2i", 0.1632, 0.7457, 0.2651], ["O", "2i", 0.1707, 0.5338, 0.452], ["O", "2i", 0.1673, 0.7876, 0.9518], ["O", "2i", 0.2644, 0.5338, 0.7133], ["O", "2i", 0.3074, 0.1731, 0.4127], ["O", "2i", 0.3483, 0.9278, 0.2313], ["O", "2i", 0.348, 0.0056, 0.9178], ["O", "2i", 0.3832, 0.1707, 0.677], ["O", "2i", 0.406, 0.3866, 0.0946], ["O", "2i", 0.4386, 0.7188, 0.6128]], "relaxed_in": "r²SCAN+U (U = 1.7 eV on Mn and 1 eV on V)", "before_relaxation": {"source": "a calculated one from the Alexandria database", "space_group": "P-1", "cell": {"a": 8.457, "b": 8.568, "c": 8.623, "alpha": 89.41, "beta": 61.46, "gamma": 60.73}, "sites": [["Li", "2i", 0.0384, 0.1701, 0.4337], ["Mn", "2i", 0.2797, 0.853, 0.0707], ["V", "2i", 0.2823, 0.3567, 0.5752], ["P", "2i", 0.2027, 0.547, 0.2566], ["P", "2i", 0.2225, 0.7366, 0.7541], ["P", "2i", 0.4866, 0.9822, 0.2545], ["O", "2i", 0.0011, 0.5681, 0.2656], ["O", "2i", 0.0466, 0.8754, 0.7259], ["O", "2i", 0.1693, 0.7421, 0.2634], ["O", "2i", 0.1706, 0.5327, 0.4502], ["O", "2i", 0.1707, 0.7855, 0.9495], ["O", "2i", 0.2569, 0.5387, 0.7155], ["O", "2i", 0.3124, 0.1694, 0.4142], ["O", "2i", 0.3439, 0.9352, 0.232], ["O", "2i", 0.3469, 0.0068, 0.9159], ["O", "2i", 0.3842, 0.1751, 0.681], ["O", "2i", 0.4037, 0.3853, 0.0947], ["O", "2i", 0.4387, 0.715, 0.6109]]}}, "values": {"formation_energy_eV_per_atom": -2.381, "energy_above_hull_meV_per_atom": 44, "band_gap_eV": 1.17, "gap_is_direct": true, "least_direct_gap_eV": 1.17, "density_g_per_cm3": 3.01, "volume_Å3_per_atom": 12.18, "magnetic_order": "antiferromagnetic", "kind_of_order_is_decided_in_this_method": true, "net_moment_μB_per_formula_unit": 0.0, "dimensions_of_bonding": 3, "is_polar": false, "nearest_neighbours_Å": {"P–O": 1.48, "V–O": 1.8, "Li–O": 1.9, "Mn–O": 1.9}, "neighbours": {"Li": "5 O at 1.90 to 2.16 Å", "Mn": "6 O at 1.90 to 2.27 Å [MnO₆ octahedron, uneven bonds, angles 79 to 98°]", "V": "6 O at 1.80 to 1.96 Å [VO₆ octahedron, angles 85 to 96°]", "P1, P2 and P3": "4 O at 1.48 to 1.58 Å", "O1, O6, O10 and O12": "1 P at 1.54 to 1.58 Å and 1 V at 1.80 to 1.85 Å (P–O–V 143 to 167°)", "O2": "1 P at 1.50 Å, 1 Li at 1.90 Å and 1 Mn at 2.27 Å", "O3 and O8": "1 P at 1.52 to 1.54 Å, 1 Mn at 1.92 to 1.93 Å and 1 Li at 2.10 to 2.15 Å", "O4 and O7": "1 P at 1.54 to 1.55 Å, 1 V at 1.94 to 1.96 Å and 1 Li at 2.11 to 2.16 Å", "O5, O9 and O11": "1 P at 1.48 to 1.52 Å and 1 Mn at 1.90 to 2.09 Å (P–O–Mn 137 to 161°)"}, "shortest_distances_of_other_pairs_Å": {"Li–Mn": 3.1, "Li–Li": 3.29, "Li–V": 3.61}, "lowest_mixture_of_other_formulas": [{"formula": "LiMnP2O7", "space_group": "P2_1", "share_of_atoms": 0.611, "formation_energy_eV_per_atom": -2.442, "structure_is_from": "the Materials Project"}, {"formula": "VO(PO4)", "space_group": "P4/n", "share_of_atoms": 0.389, "formation_energy_eV_per_atom": -2.397, "structure_is_from": "the Materials Project"}], "energy_above_that_mixture_meV_per_atom": 44}, "notes_on_the_results": {"notes": ["The lowest orders that were compared lie within 1 meV per magnetic atom of each other, so in this method the crystal would order only below about 10 K, if at all, unless other pairs of spins couple more strongly.", "Through its 5 O, Li shares edges with 1 Mn and 2 P, and corners with 1 Mn, 2 V and 1 P. Through its 6 O, Mn shares an edge with 1 Li, and corners with 1 Li and 6 P. Through its 6 O, V shares corners with 2 Li and 6 P. Through their 4 O, P1 and P3 each share an edge with 1 Li, and corners with 2 Mn and 2 V. Through its 4 O, P2 shares corners with 1 Li, 2 Mn and 2 V.", "No other structure of this formula was found to lie lower.", "Occupations of the d shells' natural orbitals, out of 1 for each spin, with U = 1.7 eV on Mn and 1 eV on V: Mn, majority 0.99 × 3, 0.98, 0.39 and minority 0.22, 0.13, 0.08, 0.06, 0.05; V, majority 0.35, 0.34, 0.30, 0.28, 0.27 and minority 0.35, 0.34, 0.29, 0.27, 0.26.", "The electrons with a U may settle in several states, and this is the lowest that a search found in this cell."]}, "run_times": {"relaxation_and_ground_state": ["The learned potential PET-OMat, first guess at the structure, which DFT may not use (36 atoms): 12 s on 4 vCPUs (Intel Xeon).", "r²SCAN+U single point, 26 runs (spin-polarised): from 15 s (36 atoms, 24 k-points, light settings) to 2.1 min (36 atoms, 5×5×5 k-mesh) on 16 vCPUs, summing to 16 min.", "r²SCAN+U search for the lowest filling of the orbitals (36 atoms, 8 k-points, spin-polarised, light settings): 5.6 min on 4 vCPUs (Intel Xeon).", "r²SCAN+U search for the lowest filling of the orbitals (72 atoms, 4 k-points, spin-polarised, light settings): 62 s on 16 vCPUs (Intel Xeon).", "r²SCAN+U relaxation (36 atoms, 3×3×3 k-mesh, spin-polarised, 9 steps): 2.1 min on 16 vCPUs (Intel Xeon).", "r²SCAN+U single point with band energies, 3 runs (72 atoms, 60 k-points, spin-polarised): from 2.6 min (bands at 30 k-points) to 4.1 min (bands at 54 k-points) on 16 vCPUs (Intel Xeon), summing to 9.8 min.", "Together these used 8.2 vCPU-hours."]}}